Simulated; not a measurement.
{"formula": "TlBe2NpCl8", "space_group": "R-3", "property": "effective masses", "method": {"name": "r²SCAN+rVV10 without spin–orbit coupling or phonons, as the bare bands' conductivity masses, averaged over each edge's carriers at 300 K", "program": "The DFT code and BoltzTraP2 26.3.1"}, "notes": ["A carrier's mass is the harmonic mean over directions.", "The distance to the next band is the least at one k-point, among the states within 0.1 eV of the edge.", "A density-of-states mass is that of one band with both spins which would hold as many carriers.", "The moments are held in their order, which a real crystal may have lost at 300 K. Another order, even of nearly the same energy, can halve or double a heavy mass.", "Values are capped at 50 mₑ. A heavier mass is only rough, and the interpolation's noise can make it far too light.", "In reality an actinide's 5f bands are much changed by spin–orbit coupling and by correlation, which are left out, so the figures for any edge that is made of them are only a rough guide.", "Coordinates of k are in the reciprocal axes of the conventional cell.", "The remaining notes are on the crystal's structure and ground state.", "A partly filled 5f shell has several states in r²SCAN, and a calculation can end in one that is up to 0.1 eV per atom above the lowest, with another gap and another ranking of the magnetic orders.", "The ground state's moments on neptunium are the spins alone, without the orbital moments that spin–orbit coupling brings. The real moments on neptunium, and their order, may be quite different, or they may vanish.", "r²SCAN puts the filled 5f levels of neptunium too high and the empty ones too low, so the real gap may be much wider than r²SCAN's, as it was by 1.5 to 2 eV in our tests of three dioxides.", "r²SCAN+rVV10 can choose the wrong magnetic order, or give one to a crystal that really has none."], "caution": "Some of these results are doubtful; see the notes after them.", "values": {"electron_mass_mₑ": "over 50", "electron_masses_by_direction_mₑ": {"in the ab plane": "over 50", "along c": "over 50"}, "electron_density_of_states_mass_mₑ": 21, "effective_density_of_conduction_states_at_300_K_per_cm3": 2.4e+21, "conduction_bottom_at": "zone-boundary point k = (0, 0.5, 1)", "distance_to_the_next_conduction_band_of_its_spin_eV": 0.12, "distance_to_the_conduction_bottom_of_the_other_spin_eV": 0.8, "hole_mass_mₑ": "over 50", "hole_masses_by_direction_mₑ": {"in the ab plane": "over 50", "along c": 35}, "hole_density_of_states_mass_mₑ": 12, "effective_density_of_valence_states_at_300_K_per_cm3": 9.9e+20, "valence_top_at": "zone-boundary point k = (0, 0, 1.5)", "distance_to_the_next_valence_band_of_its_spin_eV": 0.11, "distance_to_the_valence_top_of_the_other_spin_eV": 1.49}, "structure": {"cell": {"a": 6.122, "c": 27.071}, "sites": [["Tl", "3a", 0, 0, 0], ["Be", "6c", 0, 0, 0.2563], ["Np", "3b", 0, 0, 0.5], ["Cl", "6c", 0, 0, 0.3276], ["Cl", "18f", 0.0205, 0.323, 0.7719]], "relaxed_in": "r²SCAN+rVV10", "starting_structure": "a calculated one from the Alexandria database"}, "ground_state": {"method": "r²SCAN+rVV10", "program": "dft", "energy_above_hull_meV_per_atom": 62, "magnetic_order": "ferromagnetic", "kind_of_order_is_decided_in_this_method": false}, "notes_on_the_results": {"notes": ["Electrons, whose edge lies at the zone-boundary point k = (0, 0.5, 1): 380 mₑ in the ab plane and 570 along c, with a harmonic mean of 430. Their density-of-states mass, that of one band with both spins which would hold as many carriers as all their valleys do, is 21.2 mₑ. At the edge's own wavevector, the next band of its spin lies 0.14 eV higher. Among the states within 0.1 eV of the edge, that vertical distance falls to about 0.12 eV. The other spin's edge lies about 0.80 eV higher.", "Holes, whose edge lies at the zone-boundary point k = (0, 0, 1.5): 190 mₑ in the ab plane and 35.4 along c, with a harmonic mean of 78. Their density-of-states mass, that of one band with both spins which would hold as many carriers as all their valleys do, is 11.6 mₑ. At the edge's own wavevector, the next band of its spin lies 0.15 eV lower. Among the states within 0.1 eV of the edge, that vertical distance falls to about 0.11 eV. The other spin's edge lies about 1.49 eV lower.", "The gap of these bands, 1.91 eV, is well under HSE06's, 3.84, so their edges may be other states than the real ones, or have other shapes.", "The remaining notes are on the crystal's structure and ground state.", "The magnetic order is undecided, since the lowest states are too close to rank with confidence."], "on_the_method": {"known_error": "We have no test on magnets or on bands as narrow as its electrons' and holes', whose masses depend strongly on the functional, and whose real carriers often hop as small polarons."}}, "run_times": {"this_property": ["r²SCAN+rVV10 single point with band energies, 4 runs (12 atoms, 200 k-points, spin-polarised): from 48 s (bands at 35 k-points) to 2.8 min (bands at 320 k-points) on 16 vCPUs (Intel Xeon), summing to 6.0 min.", "BoltzTraP2, band interpolation and Boltzmann transport (12 atoms, 7 bands, 53 irreducible k-points): 4 s on 4 vCPUs (AMD EPYC).", "Together these used 96 vCPU-minutes."]}}